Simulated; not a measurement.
{"formula": "Sc2Mn2Sn2C", "space_group": "C2/m", "property": "Mössbauer parameters", "of": {"nucleus": "119Sn"}, "method": {"name": "r²SCAN", "program": "dft", "known_error": "In our tests its isomer shifts missed 27 measured ones by 0.12 mm/s on average, and its splittings were typically a quarter off, and too large for tin(II)."}, "notes": ["The parameters are for atoms at rest. Velocities are for the γ ray of 23.87 keV. The splitting has the sign of eQVzz, for the excited level's tabulated quadrupole moment Q of −132 mb (Stone, IAEA, INDC(NDS)-0833, 2021).", "The hyperfine field rests on the calculated magnetic order, leaves out its orbital and dipolar parts, and isn't given as a value. At Sb in Pd₂MnSb it was 15% too large (Phys. Rev. C 13, OSTI 7362589).", "The isomer shift is against CaSnO₃ or SnO₂, from the density at the nucleus by a straight line that is fitted to the measured shifts of 27 sites. How well it ranks similar crystals hasn't been tested.", "Spin–orbit coupling is left out, which can move the gradients at and beside Sn. In our tests it moved some heavy elements' by next to nothing, and Bi's in Bi₂Se₃ by over half.", "The gradients are those of the magnetic state, whose order, uneven filling of the orbitals or slight distortion can give a site a gradient or an asymmetry that the structure's symmetry forbids.", "The remaining notes are on the crystal's structure and ground state.", "r²SCAN can give a metal moments that are too large, or that the real one lacks, and can choose the wrong order."], "structure": {"cell": {"a": 11.48, "b": 3.342, "c": 7.379, "beta": 118.06}, "sites": [["Sc", "4i", 0.4606, 0, 0.7633], ["Mn", "4i", 0.1816, 0, 0.0504], ["Sn", "4i", 0.1545, 0, 0.6403], ["C", "2a", 0, 0, 0]], "relaxed_in": "r²SCAN", "starting_structure": "a calculated one from the Alexandria database"}, "values": {"sites": {"Sn": {"isomer_shift_mm_per_s": 2.01, "quadrupole_splitting_mm_per_s": 1.36, "Vzz_1e21_V_per_m2": -15.4, "asymmetry": 0.64, "Vzz_axis": "towards a neighbouring Mn", "contact_hyperfine_field_T": null}}}, "ground_state": {"method": "r²SCAN", "program": "dft", "energy_above_hull_meV_per_atom": 38, "magnetic_order": "antiferromagnetic"}, "notes_on_the_results": {"notes": ["At Sn the calculation gives a contact hyperfine field of size 24.5 T.", "By Löwdin's projections, Sn's valence shell holds 1.51 s and 3.13 p electrons, of which the p orbital along the axis of Vzz holds 1.20 electrons, and the two across it 0.97 each on average. These counts move charge from anions to cations, so they compare only between sites with like neighbours, and to about 0.03 electron. In our tests such counts followed large changes of a gradient, but not always those of about 10%. In a few test crystals an s electron was worth about +3.6 mm/s of shift, and a p electron −0.4."]}, "run_times": {"this_property": ["r²SCAN single point with electric field gradients, 2 runs (14 atoms, spin-polarised): 70 s (900 k-points) and 70 s (432 k-points) on 16 vCPUs (AMD EPYC).", "r²SCAN single point (14 atoms, 432 k-points, spin-polarised): 78 s on 16 vCPUs (AMD EPYC).", "Together these used 58 vCPU-minutes."]}}